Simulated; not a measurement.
{"material": "amorphous Hf₆₇Si₂₇Ti₆ oxide", "nominal_atomic_percent": {"Hf": 22.33, "O": 66.67, "Si": 9.0, "Ti": 2.0}, "how_its_cells_were_made": "The learned potential PET-MAD-S 1.6 cooled 6 melts of about 100 atoms (starting temperature 4300 to 4500 K) at 94 to 99 K/ps, with its pressure corrected to DFT's, to 45% of their starting temperature, and then to 300 K in a few ps. VASP, in r²SCAN+rVV10 without spin, then relaxed each glass's atoms and volume at 0 K. Springs kept the hot anions from pairing. So fast a quench leaves more disorder than a real glass has, and the composition may really crystallise or unmix.", "cell": "Number 6 of 6. One cell's values scatter about the glass's.", "atoms_in_the_cell": {"Hf": 23, "O": 68, "Si": 9, "Ti": 2}, "structure": {"method": "A learned potential's quench, last relaxed in r²SCAN+rVV10 by our DFT code.", "cubic_cell_side_angstrom": 11.007, "positions_angstrom": {"Hf": [[1.98, 1.38, 6.95], [1.63, 10.61, 0.88], [5.75, 9.22, 10.33], [4.41, 6.33, 10.02], [8.32, 6.81, 9.21], [1.0, 3.55, 1.49], [4.43, 8.6, 2.27], [6.85, 0.33, 8.02], [6.32, 3.71, 9.2], [0.34, 9.57, 8.92], [5.43, 8.0, 6.79], [4.13, 5.07, 2.74], [8.0, 2.13, 0.31], [10.21, 4.15, 8.93], [2.61, 7.41, 5.23], [1.47, 7.65, 0.07], [6.81, 5.67, 1.02], [8.91, 9.49, 10.99], [2.31, 3.71, 9.35], [7.54, 7.9, 3.32], [6.07, 2.83, 3.64], [4.34, 4.37, 6.59], [7.01, 10.87, 2.54]], "O": [[1.11, 6.71, 6.33], [0.63, 4.15, 10.52], [4.95, 2.0, 10.65], [6.43, 7.06, 5.19], [5.58, 10.04, 1.17], [3.28, 0.68, 1.15], [8.29, 0.8, 6.77], [6.96, 3.79, 0.19], [3.37, 10.08, 3.64], [1.97, 9.62, 10.09], [10.15, 4.3, 1.82], [6.24, 4.09, 7.1], [2.89, 3.29, 7.3], [9.49, 8.47, 9.24], [8.27, 9.21, 2.07], [4.32, 4.46, 9.03], [2.88, 1.53, 9.05], [6.45, 5.83, 9.87], [0.88, 2.28, 3.0], [7.6, 2.6, 5.1], [7.42, 10.08, 9.41], [9.68, 2.61, 10.34], [9.11, 5.62, 10.75], [1.08, 2.66, 5.71], [8.48, 5.37, 5.75], [1.35, 8.74, 4.6], [7.35, 1.87, 9.45], [8.05, 11.0, 4.22], [10.91, 9.24, 0.25], [6.36, 4.61, 2.74], [4.47, 2.86, 2.23], [1.01, 7.6, 8.84], [5.52, 0.85, 3.99], [3.62, 6.93, 3.52], [8.8, 7.82, 4.91], [8.53, 6.39, 2.1], [4.02, 6.34, 6.58], [9.71, 3.28, 7.16], [5.97, 10.02, 6.6], [5.1, 7.91, 8.77], [3.87, 8.82, 5.84], [2.77, 3.14, 0.3], [9.97, 1.57, 4.69], [4.56, 4.04, 4.62], [7.45, 7.96, 10.79], [5.97, 7.17, 2.22], [8.15, 0.21, 0.71], [2.49, 6.07, 10.32], [1.02, 10.73, 7.55], [1.37, 0.41, 4.91], [4.47, 7.94, 0.24], [7.17, 1.92, 2.22], [1.08, 4.92, 8.2], [0.83, 10.48, 2.65], [8.14, 4.5, 8.57], [3.71, 0.65, 6.11], [2.25, 4.75, 2.41], [0.69, 1.36, 0.31], [10.0, 6.13, 8.11], [7.5, 7.33, 7.38], [0.59, 2.32, 8.73], [4.74, 5.39, 0.82], [4.92, 10.72, 9.24], [10.13, 0.11, 9.6], [0.11, 6.68, 1.12], [5.36, 1.9, 8.09], [2.45, 8.68, 1.5], [5.96, 9.3, 3.63]], "Si": [[0.53, 1.8, 4.48], [9.81, 5.77, 1.25], [8.52, 1.16, 5.2], [10.84, 1.52, 9.95], [3.89, 2.14, 0.92], [4.43, 1.24, 9.26], [1.72, 10.14, 3.92], [0.59, 6.41, 7.8], [7.94, 6.88, 5.86]], "Ti": [[4.69, 10.61, 5.1], [8.16, 3.85, 6.61]]}}, "density": {"method": "The volume that VASP's r²SCAN+rVV10 gave after the learned potential's quench.", "known_error": "It was 4% from the measured density (root mean square) in 45 oxide glasses and dense films.", "g_per_cm3": 6.9}, "thermal_conductivity": {"method": "Calculated by the harmonic theory of Allen and Feldman, in r²SCAN+rVV10 without spin, by our plane-wave PAW DFT code. That relaxed the cell's atoms again at its volume, to 0.003 eV/Å, and found its force constants by perturbation theory, at 500 eV and Γ. They were interpolated to 4×4×4 wavevectors, with the long-ranged forces of the Born charges. A mode's diffusivity sums its couplings to the others by the heat flux, and we gave that sum's delta function a Gaussian's standard deviation of 1.2 meV, which is four spacings of the lower half of the modes. The modes have Bose–Einstein statistics, and the structure is frozen at every temperature. Anharmonicity, the long free paths of sound waves, any electrons' heat and a film's interfaces are left out.", "known_error": "It usually reads low, and it failed its check on films. For about 55 bulk oxide glasses at room temperature, it gave a median 0.8 of the measured value, and 0.65 to 1.1 for eight in ten. About a quarter of those were measured as diffusivities, which we multiplied by our own heat capacities. For 19 oxide and nitride films the median was 0.8 too, but that range was 0.5 to 1.6, and it predicted the changes between one laboratory's films no better than assuming none. In–Zn and In–Ga–Zn oxides read 0.45 to 0.75, and no oxide of Hf or Zr could be checked. Other temperatures are nearly unchecked, and the cold values can be much lower still, as Si₃N₄'s was at 100 K.", "at_300_k_w_per_m_k": 0.648, "along_x_y_and_z_at_300_k_w_per_m_k": [0.638, 0.673, 0.635], "by_temperature_w_per_m_k": {"100 K": 0.318, "150 K": 0.439, "200 K": 0.531, "250 K": 0.599, "300 K": 0.648, "400 K": 0.714, "500 K": 0.752, "600 K": 0.775}}, "dielectric_response": {"method": "Perturbation theory in r²SCAN+rVV10 by our DFT code, on a shifted 2×2×2 mesh, with the ions' part from the harmonic modes at Γ. One soft mode can dominate that part in a cell.", "known_error": "These weren't themselves checked against measurements. In 356 oxide cells both constants were a median 2% above those of a method in VASP, whose static constant erred by about 25% against measured oxides. That one was 1.6 to 1.8 times too high for five of nine films with much La or Zr, and only 0.4 to 0.6 of the four highest measured constants, those of Nb₂O₅, SrTa₂O₆, LaLuO₃ and a bismuth borate.", "electronic_dielectric_constant": 3.65, "static_dielectric_constant": 12.9, "mean_born_charges_e": {"Hf": 4.81, "O": -2.22, "Si": 3.51, "Ti": 4.43}}, "run_times": ["r²SCAN+rVV10 relaxation, perturbation theory with a field and Allen–Feldman sums in our DFT code (102 atoms): 903 s on 16 vCPUs (AMD EPYC)."]}